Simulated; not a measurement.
{"material": "amorphous Mg₀.₆La₀.₄O₁.₂ on monolayer MoSe₂", "family": "amorphous insulators on monolayer channels", "design": {"channel": "MoSe2", "host": "Mg", "guest": "La", "share": 0.4, "nitrogen": 0}, "what": "one periodic stack of amorphous Mg₀.₆La₀.₄O₁.₂ and monolayer MoSe₂, with two interfaces", "formula": "La24Mg36Mo12H8O76Se24", "method": "A stack is periodic, with one perfect trigonal prismatic sheet of 12 formula units between the two faces of a film of the insulator. The film was melted and quenched alone by the learned potential PET-MAD, with every mass set to 25 u, and four hydrogens on each face, which extra anions balance (two H₂O in an oxide). Restraints kept it within 21 Å, the anions apart, and each hydrogen on an anion near its face. That potential, with D3's dispersion, laid the sheet on the film and set the stack's height. Then r²SCAN+rVV10 relaxed its atoms for up to about eight steps at Γ, and r²SCAN at one other k-point lined up the sheet and the film's middle by the potentials at their atoms. The insulator's edges are medians over 6 cells of the glass alone, which PET-MAD quenched and r²SCAN relaxed. They are from PBE0 with 1/ε∞ of exact exchange, in one snapshot of PET-MAD's zero-point and 300 K vibrations. The sheet is cut from the 2H crystal, as r²SCAN+rVV10 relaxes that. Its edges are the free sheet's in HSE06, each moved as spin–orbit coupling moves r²SCAN's. The code is our DFT code, but for the crystal, the spin–orbit shifts and the glass's ε∞, which are VASP's.", "check_against_measurements": {"summary": "This method failed its check, against 20 barriers for holes by photoemission on MoS₂ and WS₂ of one or more layers. A change of insulator was 1.31 eV off (root mean square), where 0.5 was allowed and predicting no change gives 1.28. The values were 1.0 eV off, and the worst, one each of TiO₂ and ZnO, 2.5 eV. Three changes of channel on silica were 0.95 eV off, against 0.57. Six conduction edges by internal photoemission were from 0.4 eV too low to 1.4 eV too high. These figures are from before hydrogen was tethered to the anions in the melt. The channel's gap, which the barrier for electrons subtracts, is unchecked, as are the density, the permittivity and the bonds.", "properties": {}}, "caveats": ["The barriers rest on the dipoles of the film's faces, which the potential and the assumed amount of hydrogen set, and the standard errors leave that out. The potential feels no long-range field, and nothing keeps a film unpolarised. So a stack's barriers are for the film's middle, between faces whose own can differ by 2 eV. An insulator that is grown on a sheet may meet it quite differently, and its screening of the sheet's gap isn't included.", "A stack has a gap if r²SCAN gives it over 0.3 eV at its one k-point. The others are averaged in, and the mean is unsound if they are the majority.", "By our own rule, a cell is partly crystallised if its cations' strongest Bragg peak is over half a perfect crystal's. Glassy ones have 0.15 to 0.4 of it, and some lie between.", "The hybrid's gaps of these glasses can miss those of real films by about 2 eV either way. Silica's is 9.9 eV against a measured 8.9 (Afanas'ev and Stesmans, 2000).", "The quick quench leaves defects in some films, such as molecules of water, or silicon with under four anions."], "this_stack": {"electron_barrier_ev": 3.421, "hole_barrier_ev": 0.174, "r2scan_gap_at_one_k_point_ev": 0.799}, "mean_of_all_stacks": {"electron_barrier_ev": 3.105, "hole_barrier_ev": 0.489, "percent_with_a_gap": 100.0}, "partly_crystallised": false, "strongest_bragg_peak_of_the_cations": 0.166, "closest_pair_across_without_hydrogen": {"atoms": "Se–O", "angstrom": 3.08}, "hydrogens_on_no_anion": 0, "oxygens_with_two_or_more_hydrogens": 0, "quench_ps": 15.6, "structure_from_learned_potential": {"lattice_angstrom": [[11.46, 0.0, 0.0], [-5.73, 9.924, 0.0], [0.0, 0.0, 26.454]], "sites_fractional": [["Mo", 0.1611, 0.666, 0.0594], ["Se", 0.8279, 0.3333, 0.9973], ["Se", 0.8276, 0.3319, 0.1234], ["Mo", 0.3286, 0.0025, 0.0588], ["Se", 0.9899, 0.6617, 0.9993], ["Se", 0.9952, 0.6677, 0.1219], ["Mo", 0.1617, 0.1676, 0.0592], ["Se", 0.8303, 0.8345, 0.9951], ["Se", 0.8281, 0.8337, 0.1214], ["Mo", 0.3291, 0.5008, 0.0584], ["Se", 0.9956, 0.169, 0.9968], ["Se", 0.9938, 0.1656, 0.1213], ["Mo", 0.498, 0.8356, 0.0582], ["Se", 0.1604, 0.4997, 0.9965], ["Se", 0.163, 0.5007, 0.1214], ["Mo", 0.4949, 0.3339, 0.0596], ["Se", 0.1613, 0.001, 0.9963], ["Se", 0.1615, 0.0004, 0.1217], ["Mo", 0.6633, 0.6676, 0.0581], ["Se", 0.3285, 0.3336, 0.9964], ["Se", 0.3282, 0.3346, 0.1212], ["Mo", 0.8285, 0.0001, 0.0586], ["Se", 0.4955, 0.6673, 0.9955], ["Se", 0.4976, 0.67, 0.1194], ["Mo", 0.6625, 0.1673, 0.0599], ["Se", 0.3282, 0.8335, 0.9969], ["Se", 0.3308, 0.8358, 0.1196], ["Mo", 0.8251, 0.4965, 0.0609], ["Se", 0.4969, 0.1689, 0.9973], ["Se", 0.4943, 0.1666, 0.1222], ["Mo", 0.9944, 0.8342, 0.0592], ["Se", 0.6617, 0.4981, 0.9968], ["Se", 0.6596, 0.5017, 0.1217], ["Mo", 0.994, 0.3333, 0.0599], ["Se", 0.6631, 0.0027, 0.996], ["Se", 0.6625, 0.9994, 0.1217], ["Mg", 0.5274, 0.1516, 0.5973], ["La", 0.7513, 0.8754, 0.4608], ["Mg", 0.2348, 0.2874, 0.6978], ["Mg", 0.9712, 0.6591, 0.3197], ["Mg", 0.5418, 0.4239, 0.5694], ["O", 0.6629, 0.8482, 0.3778], ["Mg", 0.4935, 0.1732, 0.3007], ["Mg", 0.5483, 0.4685, 0.266], ["O", 0.0663, 0.2479, 0.7409], ["O", 0.2383, 0.5159, 0.3373], ["O", 0.9727, 0.8716, 0.6127], ["Mg", 0.5625, 0.0694, 0.8278], ["O", 0.1466, 0.3292, 0.4287], ["O", 0.8593, 0.0966, 0.4996], ["O", 0.4828, 0.1276, 0.3758], ["O", 0.6985, 0.234, 0.4495], ["O", 0.3529, 0.7351, 0.2297], ["O", 0.1078, 0.862, 0.7097], ["O", 0.1862, 0.2347, 0.6267], ["O", 0.1778, 0.9451, 0.8145], ["Mg", 0.4081, 0.7766, 0.7727], ["La", 0.6448, 0.0659, 0.3763], ["La", 0.6138, 0.9377, 0.6638], ["La", 0.4961, 0.1585, 0.7237], ["O", 0.128, 0.0993, 0.5259], ["La", 0.9718, 0.8551, 0.851], ["Mg", 0.3175, 0.6231, 0.6666], ["O", 0.1057, 0.337, 0.5359], ["O", 0.4539, 0.9902, 0.544], ["O", 0.749, 0.6568, 0.429], ["Mg", 0.0223, 0.0786, 0.3675], ["O", 0.6181, 0.3172, 0.66], ["Mg", 0.4725, 0.7629, 0.4072], ["La", 0.5347, 0.7656, 0.2814], ["O", 0.4387, 0.0199, 0.6531], ["O", 0.0025, 0.76, 0.4851], ["O", 0.13, 0.5208, 0.6372], ["O", 0.2893, 0.9819, 0.4603], ["O", 0.0887, 0.744, 0.3838], ["O", 0.4616, 0.595, 0.4324], ["O", 0.3035, 0.0245, 0.281], ["La", 0.8672, 0.7991, 0.6982], ["O", 0.4091, 0.4526, 0.5322], ["O", 0.4452, 0.5404, 0.2303], ["Mg", 0.1339, 0.0196, 0.756], ["O", 0.9755, 0.7554, 0.2441], ["O", 0.1359, 0.6681, 0.2909], ["O", 0.4238, 0.9585, 0.7779], ["O", 0.2435, 0.7018, 0.5259], ["O", 0.9228, 0.5012, 0.5708], ["Mg", 0.221, 0.8353, 0.7608], ["Mg", 0.5727, 0.5433, 0.4757], ["O", 0.8367, 0.9668, 0.6712], ["Mg", 0.6707, 0.5046, 0.6693], ["O", 0.899, 0.1538, 0.3554], ["La", 0.8461, 0.3614, 0.648], ["O", 0.4073, 0.6093, 0.8035], ["Mg", 0.0596, 0.6117, 0.8567], ["Mg", 0.2837, 0.8879, 0.8558], ["La", 0.8469, 0.6576, 0.5527], ["O", 0.6669, 0.169, 0.2949], ["La", 0.923, 0.0395, 0.584], ["O", 0.0238, 0.0354, 0.2938], ["O", 0.4505, 0.0163, 0.886], ["O", 0.9382, 0.4261, 0.7341], ["O", 0.9703, 0.358, 0.2721], ["O", 0.5401, 0.778, 0.7243], ["La", 0.8974, 0.1275, 0.2644], ["O", 0.7521, 0.1478, 0.7114], ["O", 0.4318, 0.8438, 0.3446], ["O", 0.283, 0.7056, 0.4292], ["O", 0.1607, 0.2659, 0.2399], ["Mg", 0.1154, 0.9564, 0.4844], ["Mg", 0.7984, 0.3587, 0.2817], ["O", 0.6807, 0.7119, 0.5202], ["O", 0.6562, 0.5663, 0.7364], ["O", 0.4247, 0.2989, 0.2942], ["O", 0.176, 0.7864, 0.6147], ["O", 0.7081, 0.447, 0.2453], ["O", 0.8759, 0.591, 0.6792], ["O", 0.6955, 0.0082, 0.8271], ["O", 0.8727, 0.7536, 0.3397], ["Mg", 0.5813, 0.7111, 0.5803], ["O", 0.4389, 0.7352, 0.6148], ["La", 0.4856, 0.1937, 0.4796], ["O", 0.9953, 0.9707, 0.4294], ["Mg", 0.2277, 0.1587, 0.2845], ["Mg", 0.1164, 0.357, 0.6094], ["O", 0.2277, 0.7165, 0.8176], ["O", 0.4195, 0.2246, 0.5688], ["O", 0.5525, 0.5828, 0.3211], ["O", 0.8581, 0.4659, 0.3433], ["Mg", 0.1128, 0.616, 0.5784], ["Mg", 0.2411, 0.6985, 0.3549], ["O", 0.2453, 0.7005, 0.7189], ["O", 0.6741, 0.4535, 0.5149], ["Mg", 0.6934, 0.6966, 0.3649], ["Mg", 0.8926, 0.8512, 0.2782], ["Mg", 0.9436, 0.7792, 0.411], ["La", 0.2741, 0.5229, 0.4862], ["La", 0.0189, 0.385, 0.3724], ["Mg", 0.106, 0.6787, 0.4546], ["O", 0.6407, 0.5877, 0.6132], ["O", 0.2845, 0.15, 0.7154], ["La", 0.1583, 0.4912, 0.7656], ["La", 0.26, 0.9855, 0.3721], ["O", 0.6871, 0.9175, 0.5793], ["Mg", 0.9229, 0.1497, 0.6922], ["O", 0.935, 0.2262, 0.6266], ["O", 0.7518, 0.8929, 0.2567], ["La", 0.1982, 0.5055, 0.2521], ["O", 0.1231, 0.7821, 0.8988], ["La", 0.3715, 0.3974, 0.3717], ["Mg", 0.0573, 0.1869, 0.48], ["Mg", 0.5038, 0.5969, 0.742], ["O", 0.9159, 0.6485, 0.8304], ["O", 0.9976, 0.4275, 0.8339], ["O", 0.9412, 0.9207, 0.7765], ["Mg", 0.3532, 0.8321, 0.5863], ["Mg", 0.2693, 0.2655, 0.5582], ["La", 0.2279, 0.8355, 0.2344], ["Mg", 0.6381, 0.0199, 0.531], ["O", 0.2182, 0.163, 0.3619], ["La", 0.7528, 0.4539, 0.4185], ["La", 0.2061, 0.9971, 0.6322], ["La", 0.7979, 0.4883, 0.7733], ["La", 0.8611, 0.2247, 0.7913], ["O", 0.5578, 0.9128, 0.4627], ["La", 0.8753, 0.3202, 0.5143], ["O", 0.3302, 0.4832, 0.7073], ["O", 0.9751, 0.4823, 0.4482], ["Mg", 0.0867, 0.6813, 0.6762], ["Mg", 0.3678, 0.8647, 0.483], ["O", 0.703, 0.1971, 0.5707], ["O", 0.662, 0.2518, 0.7962], ["O", 0.514, 0.3725, 0.4299], ["H", 0.4462, 0.5537, 0.1944], ["H", 0.7061, 0.4357, 0.2092], ["H", 0.9173, 0.6833, 0.2217], ["H", 0.1961, 0.2736, 0.2062], ["H", 0.4184, 0.6083, 0.8393], ["H", 0.6833, 0.9424, 0.8016], ["H", 0.4687, 0.0512, 0.9197], ["H", 0.1306, 0.7857, 0.935]]}, "structure_after_r2scan": {"lattice_angstrom": [[11.46, 0.0, 0.0], [-5.73, 9.924, 0.0], [0.0, 0.0, 26.454]], "sites_fractional": [["Mo", 0.1057, 0.6539, 0.0579], ["Se", 0.7728, 0.3197, 0.9957], ["Se", 0.7733, 0.3198, 0.1221], ["Mo", 0.2727, 0.9898, 0.0581], ["Se", 0.935, 0.6517, 0.9965], ["Se", 0.9387, 0.6527, 0.1209], ["Mo", 0.1066, 0.1548, 0.0585], ["Se", 0.7749, 0.8227, 0.9954], ["Se", 0.7737, 0.8207, 0.1218], ["Mo", 0.2739, 0.4896, 0.0577], ["Se", 0.9399, 0.155, 0.9957], ["Se", 0.9406, 0.1552, 0.1219], ["Mo", 0.4442, 0.8236, 0.0579], ["Se", 0.1059, 0.488, 0.995], ["Se", 0.1073, 0.4891, 0.121], ["Mo", 0.44, 0.323, 0.0589], ["Se", 0.106, 0.9881, 0.9951], ["Se", 0.1064, 0.9884, 0.1218], ["Mo", 0.608, 0.6549, 0.0578], ["Se", 0.2734, 0.3218, 0.9955], ["Se", 0.2729, 0.3228, 0.121], ["Mo", 0.7739, 0.9882, 0.0589], ["Se", 0.4419, 0.6558, 0.9946], ["Se", 0.4414, 0.6575, 0.1197], ["Mo", 0.6073, 0.1536, 0.059], ["Se", 0.2775, 0.824, 0.9966], ["Se", 0.2749, 0.8218, 0.1187], ["Mo", 0.771, 0.485, 0.0587], ["Se", 0.4415, 0.1577, 0.9971], ["Se", 0.4397, 0.1551, 0.1218], ["Mo", 0.9402, 0.8217, 0.0587], ["Se", 0.6061, 0.4871, 0.9954], ["Se", 0.6066, 0.4884, 0.1215], ["Mo", 0.9403, 0.3217, 0.0586], ["Se", 0.6097, 0.9898, 0.995], ["Se", 0.6076, 0.9875, 0.1224], ["Mg", 0.5318, 0.137, 0.592], ["La", 0.7695, 0.8803, 0.46], ["Mg", 0.2464, 0.2795, 0.6991], ["Mg", 0.9856, 0.6571, 0.3235], ["Mg", 0.5634, 0.4286, 0.5647], ["O", 0.6852, 0.8606, 0.3752], ["Mg", 0.5118, 0.1807, 0.3046], ["Mg", 0.5799, 0.4864, 0.2657], ["O", 0.0752, 0.2352, 0.7425], ["O", 0.2465, 0.5243, 0.3348], ["O", 0.9853, 0.8727, 0.6122], ["Mg", 0.5581, 0.0669, 0.8373], ["O", 0.1681, 0.3386, 0.4302], ["O", 0.8764, 0.1025, 0.4994], ["O", 0.494, 0.1246, 0.378], ["O", 0.7167, 0.2371, 0.4484], ["O", 0.3623, 0.74, 0.2203], ["O", 0.1165, 0.8622, 0.7113], ["O", 0.2007, 0.2297, 0.6272], ["O", 0.1768, 0.9327, 0.8177], ["Mg", 0.4077, 0.7691, 0.7726], ["La", 0.6656, 0.0727, 0.3771], ["La", 0.6235, 0.9324, 0.6598], ["La", 0.505, 0.1386, 0.7263], ["O", 0.1439, 0.1053, 0.526], ["La", 0.9669, 0.8338, 0.8488], ["Mg", 0.3388, 0.6319, 0.6692], ["O", 0.1211, 0.3462, 0.5384], ["O", 0.469, 0.9882, 0.5413], ["O", 0.7662, 0.665, 0.4234], ["Mg", 0.0422, 0.0909, 0.3659], ["O", 0.6444, 0.3291, 0.6811], ["Mg", 0.4905, 0.7677, 0.4042], ["La", 0.549, 0.7729, 0.2776], ["O", 0.4506, 0.016, 0.6505], ["O", 0.013, 0.7647, 0.4848], ["O", 0.1427, 0.5205, 0.6409], ["O", 0.3007, 0.9842, 0.4601], ["O", 0.1018, 0.7437, 0.3848], ["O", 0.478, 0.6018, 0.4317], ["O", 0.324, 0.0395, 0.282], ["La", 0.8799, 0.7969, 0.6989], ["O", 0.4289, 0.4595, 0.5314], ["O", 0.4733, 0.55, 0.2266], ["Mg", 0.1421, 0.0195, 0.7595], ["O", 0.0092, 0.7995, 0.2262], ["O", 0.1468, 0.681, 0.2886], ["O", 0.4241, 0.947, 0.7866], ["O", 0.2504, 0.7037, 0.5238], ["O", 0.9361, 0.5011, 0.573], ["Mg", 0.2147, 0.821, 0.7642], ["Mg", 0.5932, 0.551, 0.4724], ["O", 0.8421, 0.9597, 0.6705], ["Mg", 0.6809, 0.5092, 0.6697], ["O", 0.9193, 0.1682, 0.3542], ["La", 0.855, 0.3572, 0.6491], ["O", 0.4268, 0.6171, 0.8035], ["Mg", 0.0567, 0.5899, 0.8525], ["Mg", 0.2793, 0.8683, 0.8579], ["La", 0.8704, 0.6649, 0.5552], ["O", 0.6842, 0.1788, 0.294], ["La", 0.9373, 0.0421, 0.5847], ["O", 0.0448, 0.0535, 0.2908], ["O", 0.4344, 0.0056, 0.894], ["O", 0.9386, 0.4097, 0.7365], ["O", 0.9749, 0.366, 0.2545], ["O", 0.5179, 0.7606, 0.7162], ["La", 0.9083, 0.1376, 0.265], ["O", 0.7506, 0.1307, 0.7151], ["O", 0.4468, 0.8439, 0.3394], ["O", 0.3022, 0.7137, 0.4277], ["O", 0.2104, 0.2999, 0.2438], ["Mg", 0.1284, 0.9617, 0.4843], ["Mg", 0.815, 0.3689, 0.2797], ["O", 0.7018, 0.7145, 0.518], ["O", 0.6722, 0.5836, 0.735], ["O", 0.457, 0.3154, 0.2938], ["O", 0.1862, 0.7843, 0.6138], ["O", 0.7517, 0.4866, 0.2448], ["O", 0.8884, 0.5905, 0.6782], ["O", 0.7014, 0.0246, 0.8498], ["O", 0.8991, 0.7647, 0.3329], ["Mg", 0.5928, 0.7067, 0.5768], ["O", 0.4457, 0.7283, 0.61], ["La", 0.4999, 0.1971, 0.4752], ["O", 0.0155, 0.9759, 0.4259], ["Mg", 0.2514, 0.1736, 0.2847], ["Mg", 0.1323, 0.3572, 0.6131], ["O", 0.2291, 0.7013, 0.8194], ["O", 0.4422, 0.2313, 0.567], ["O", 0.5709, 0.5996, 0.3186], ["O", 0.8784, 0.4658, 0.3437], ["Mg", 0.1281, 0.6101, 0.5795], ["Mg", 0.2564, 0.7055, 0.3543], ["O", 0.2452, 0.6954, 0.7208], ["O", 0.6958, 0.4582, 0.511], ["Mg", 0.721, 0.714, 0.3592], ["Mg", 0.9196, 0.8688, 0.2725], ["Mg", 0.9609, 0.7856, 0.4096], ["La", 0.2935, 0.5309, 0.4874], ["La", 0.0389, 0.3948, 0.3777], ["Mg", 0.1243, 0.6861, 0.4573], ["O", 0.6567, 0.5861, 0.6106], ["O", 0.2967, 0.1434, 0.7182], ["La", 0.1605, 0.4783, 0.7625], ["La", 0.2685, 0.9906, 0.3731], ["O", 0.6999, 0.9158, 0.5762], ["Mg", 0.926, 0.1398, 0.6956], ["O", 0.9497, 0.2246, 0.6305], ["O", 0.7696, 0.9038, 0.2526], ["La", 0.2018, 0.5156, 0.25], ["O", 0.108, 0.7505, 0.8993], ["La", 0.392, 0.4112, 0.3702], ["Mg", 0.0762, 0.1988, 0.4824], ["Mg", 0.5099, 0.5956, 0.7409], ["O", 0.9263, 0.6354, 0.8206], ["O", 0.0103, 0.4062, 0.8364], ["O", 0.9471, 0.9215, 0.7785], ["Mg", 0.3629, 0.8308, 0.5839], ["Mg", 0.2887, 0.2692, 0.5592], ["La", 0.2491, 0.8545, 0.2359], ["Mg", 0.6552, 0.0223, 0.529], ["O", 0.2393, 0.1752, 0.361], ["La", 0.7743, 0.4629, 0.4205], ["La", 0.2162, 0.9956, 0.6342], ["La", 0.7872, 0.4694, 0.7673], ["La", 0.8596, 0.2108, 0.7956], ["O", 0.5767, 0.9201, 0.4595], ["La", 0.8882, 0.3239, 0.5161], ["O", 0.3359, 0.4749, 0.7078], ["O", 0.9955, 0.4883, 0.4507], ["Mg", 0.097, 0.6789, 0.6753], ["Mg", 0.385, 0.869, 0.4805], ["O", 0.7163, 0.1965, 0.5737], ["O", 0.662, 0.2411, 0.8016], ["O", 0.533, 0.3804, 0.4263], ["H", 0.4752, 0.5732, 0.1914], ["H", 0.7629, 0.4867, 0.2086], ["H", 0.944, 0.7052, 0.2213], ["H", 0.3003, 0.3559, 0.23], ["H", 0.4163, 0.6008, 0.8391], ["H", 0.6817, 0.9334, 0.8452], ["H", 0.4275, 0.0653, 0.9176], ["H", 0.118, 0.748, 0.935]]}, "definitions": "The barrier for holes is the channel's valence edge less the insulator's, and that for electrons is the insulator's conduction edge less the channel's. By our own rule, the glass's valence edge passes over one filled level for every 20 anions, which in oxides usually puts it 0.2 to 0.7 eV under the highest, and with nitrogen can put it further. Its conduction edge passes over up to as many empty levels that are spread over fewer than ten atoms.", "run_times": ["r²SCAN and HSE06 on the channel in our DFT code, 2 runs (3 to 12 atoms): 10 to 58 s each on 16 vCPUs (AMD EPYC).", "melt, quench and vibrations of the glass with PET-MAD, 6 runs (110 atoms): 2,169 to 2,348 s each on 4 vCPUs (AMD EPYC).", "r²SCAN relaxation of the glass in our DFT code, 6 runs (110 atoms): 108 to 551 s each on 16 vCPUs (AMD EPYC).", "levels of the glass in our DFT code, once with HSE06 and twice with dielectric-dependent PBE0, 6 runs (110 atoms): 311 to 497 s each on 16 vCPUs (AMD EPYC).", "melt and quench of the film with PET-MAD, 16 runs (144 atoms): 2,261 to 2,611 s each on 4 vCPUs (AMD EPYC).", "relaxation of the sheet on the film with PET-MAD and D3, 16 runs (180 atoms): 464 to 1,614 s each on 4 vCPUs (AMD EPYC).", "r²SCAN+rVV10 relaxation of the stack in our DFT code, 16 runs (180 atoms): 114 to 231 s each on 16 vCPUs (AMD EPYC)."]}